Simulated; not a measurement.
{"formula": "Cs3AlTi2O7", "space_group": "C2/c", "property": "refractive index and optical absorption", "method": {"name": "r²SCAN by independent particles, moved to HSE06's gap, without excitons, local fields, phonons or spin–orbit coupling", "program": "dft", "known_error": "In our tests on 54 crystals with direct gaps over 1.2 eV, it missed the refractive index measured below the gap by 3% on average, while Abbe numbers were about a quarter too high, and absorption near the edge was often only half the measured."}, "notes": ["The onsets share the error of HSE06's gap. In our tests on 35 oxides of early transition metals to which it gave over 4 eV, HSE06's gap was always wider than the measured one, mostly an edge of absorption, by 1.0 eV on average.", "Coordinates of k are in the reciprocal axes of the conventional cell.", "The remaining notes are on the crystal's structure and ground state.", "In a wide-gap oxide of Ti, V, Nb, Ta, Mo or W, the gap in r²SCAN is typically 0 to 15% below the measured edge of absorption, by our tests."], "values": {"refractive_index_at_long_wavelengths": 1.72, "electronic_permittivity": 2.96, "refractive_index_at_589_nm": 1.75, "refractive_index_at_589_nm_by_polarisation": {"perpendicular to the bc plane": 1.72, "along b": 1.73, "along c": 1.79}, "birefringence_at_long_wavelengths": 0.065, "birefringence_at_589_nm": 0.07, "abbe_number": 40, "onset_of_direct_absorption_at_1_per_μm_eV": 6.04, "onset_above_band_gap_eV": 0.13, "onset_of_direct_absorption_at_10_per_μm_eV": 6.18, "direct_absorption_at_589_nm_per_μm": 0, "efficiency_of_an_ideal_solar_cell_0.5_μm_thick_by_direct_absorption_percent": 0.0}, "structure": {"cell": {"a": 9.968, "b": 17.187, "c": 7.949, "beta": 128.25}, "sites": [["Cs", "4e", 0, 0.2345, 0.25], ["Cs", "8f", 0.2263, 0.4441, 0.2561], ["Al", "4e", 0, 0.814, 0.25], ["Ti", "8f", 0.1734, 0.3483, 0.7634], ["O", "4e", 0, 0.6021, 0.25], ["O", "8f", 0.1196, 0.1262, 0.9789], ["O", "8f", 0.1374, 0.2428, 0.7305], ["O", "8f", 0.1669, 0.3821, 0.5531]], "relaxed_in": "r²SCAN", "starting_structure": "a guess, made by putting other elements into another crystal's structure, and relaxing or resizing it with learned potentials"}, "ground_state": {"method": "r²SCAN", "program": "dft", "energy_above_hull_meV_per_atom": 0, "magnetic_order": "none"}, "notes_on_the_results": {"notes": ["Every transition is moved up by 0.99 eV, which makes the least direct gap 6.03 eV, as in HSE06. The band gap in HSE06 is 5.91 eV, and without phonons nothing is absorbed between the two.", "The transition across r²SCAN's least direct gap, at the zone-boundary point k = (0.5, 0.5, 0), is weak: its Kane energy 2|p|²/m is 0.02 eV, as a mean over polarisations. Several states lie at each end, and the Kane energy is summed over those at one end. The first transition at that point whose mean Kane energy is 1 eV or more lies 0.98 eV higher.", "The polarisations' onsets lie close together: their spread, from where one reaches 1 per μm to where all do, is 0.05 eV.", "Up to 13 eV, the mean ε₂, smoothed by 0.1 eV, has peaks of 3.0 at 7.3 eV and 4.6 at 8.7 eV."]}, "run_times": {"this_property": ["HSE06 single point with band energies (26 atoms, 12 k-points, bands at 3 k-points): 24 s on 16 vCPUs (Intel Xeon).", "r²SCAN single point with independent-particle optics (26 atoms, 36 k-points, 18-point k-mesh for the optics, 218 bands, k·p interpolation between the k-points): 2.9 min on 4 vCPUs (Intel Xeon).", "r²SCAN single point with independent-particle optics (26 atoms, 36 k-points, 1 k-point for the optics, 80 empty bands): 32 s on 16 vCPUs (Intel Xeon).", "Together these used 26 vCPU-minutes."]}}